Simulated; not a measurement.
{"formula": "ZrCuAs2", "space_group": "I4/mmm", "property": "relaxed structure and formation energy", "method": {"name": "r²SCAN", "program": "dft", "known_error": "On compounds other than oxides and halides in our tests, it missed measured formation enthalpies by 0.06 eV per atom and volumes by 1.6% on average. Its competing phases and elements may have used any of our builds. Put on one zero, their energies agreed within 0.13 meV per atom in nine of ten, but about one magnetic run in fifty ended in another state."}, "notes": ["A learned potential took the relaxation's first steps, and DFT finished it. No distortion of lower symmetry was looked for, except any that an order of spins or orbitals brings, so the crystal may be unstable against one.", "The hull is built from a list of measured and predicted phases of these elements, in the same method. Most of those were relaxed by a learned potential and then loosely by DFT, which in a few left the potential's cell as it was.", "In our tests the cohesive energies of 22 transition metals missed by 0.4 eV per atom on average, and a compound carries its elements' errors in proportion.", "The states at the Fermi level are averaged over about 0.1 eV.", "A label such as As1 counts that element's sites, in the structure's order.", "The formation energy is relative to ω-Zr (lower in r²SCAN than its usual form), fcc Cu and black As (not its usual form).", "Our list of phases has no other structure of this formula, so none was compared."], "structure": {"cell": {"a": 3.733, "c": 19.505}, "sites": [["Zr", "4e", 0, 0, 0.1154], ["Cu", "4d", 0, 0.5, 0.25], ["As", "4c", 0, 0.5, 0], ["As", "4e", 0, 0, 0.3365]], "relaxed_in": "r²SCAN", "before_relaxation": {"source": "a calculated one from the Alexandria database", "space_group": "I4/mmm", "cell": {"a": 3.768, "c": 19.519}, "sites": [["Zr", "4e", 0, 0, 0.116], ["Cu", "4d", 0, 0.5, 0.25], ["As", "4c", 0, 0.5, 0], ["As", "4e", 0, 0, 0.3377]]}}, "values": {"formation_energy_eV_per_atom": -0.614, "energy_above_hull_meV_per_atom": 106, "cohesive_energy_eV_per_atom": 4.45, "band_gap_eV": 0.0, "states_at_fermi_level_per_eV_per_atom": 0.32, "unenhanced_sommerfeld_coefficient_mJ_per_K2_per_mol_of_atoms": 0.76, "density_g_per_cm3": 7.44, "volume_Å3_per_atom": 16.99, "magnetic_order": "none", "dimensions_of_bonding": 3, "is_polar": false, "nearest_neighbours_Å": {"Cu–As": 2.52, "As–As": 2.64, "Zr–As": 2.8}, "neighbours": {"Zr": "8 As (4 at 2.80 and 4 at 2.92 Å), 4 Cu at 3.22 Å and 4 Zr at 3.73 Å", "Cu": "4 As at 2.52 Å, 4 Cu at 2.64 Å and 4 Zr at 3.22 Å [CuAs₄ tetrahedron, angles 96 to 117°]", "As1": "4 As at 2.64 Å and 4 Zr at 2.92 Å", "As2": "4 Cu at 2.52 Å and 4 Zr at 2.80 Å"}, "lowest_mixture_of_other_formulas": [{"formula": "ZrCu2As2", "space_group": "P-3m1", "share_of_atoms": 0.625, "formation_energy_eV_per_atom": -0.577, "structure_is_by_analogy": true}, {"formula": "ZrAs2", "space_group": "Pnma", "share_of_atoms": 0.375, "formation_energy_eV_per_atom": -0.959, "structure_is_from": "the Materials Project"}], "energy_above_that_mixture_meV_per_atom": 106}, "notes_on_the_results": {"notes": ["Through its 8 As, Zr shares faces with 5 Zr, edges with 4 Cu, and corners with 8 Zr and 8 Cu. Through its 4 As, Cu shares edges with 4 Zr and 4 Cu, and corners with 8 Zr and 4 Cu (Cu–As–Cu 96°).", "No lower state came from starting with parallel or opposed spins."]}, "run_times": {"relaxation_and_ground_state": ["The learned potential PET-MAD, first guess at the structure, which DFT may not use (8 atoms): 14 s on 4 vCPUs (AMD EPYC).", "r²SCAN single point, 9 runs: from 5 s (8 atoms, 256 k-points, light settings) to 16 s (16 atoms, 128 k-points, spin-polarised, light settings) on 4 vCPUs (AMD EPYC), summing to 76 s.", "r²SCAN single point, 3 runs (16 atoms, spin-polarised, light settings): from 7 s to 44 s (both of those: 128 k-points) on 16 vCPUs, summing to 60 s.", "r²SCAN relaxation (8 atoms, 288 k-points, 5 steps): 9 s on 4 vCPUs (AMD EPYC).", "r²SCAN single point with band energies (8 atoms, 324 k-points, bands at 157 k-points): 11 s on 4 vCPUs (AMD EPYC).", "Together these used 23 vCPU-minutes."]}}